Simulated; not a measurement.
{"material": "amorphous Ge₁₅Sb₇As₅Se₇₃", "family": "selector and phase-change alloys", "design": {"base": "Se", "second": "As", "second_percent": 5, "third": "Ge", "third_percent": 15, "fourth": "Sb", "fourth_percent": 7}, "nominal_atomic_percent": {"As": 5.0, "Ge": 15.0, "Sb": 7.0, "Se": 73.0}, "method": "One cell of this glass, which learned potentials quenched from the melt and DFT then relaxed. One cell's values scatter about the glass's. The melts were cooled under a load, which was chosen to bring six trial glasses near their measured densities. So fast a quench leaves more disorder than a real glass has, and the composition may really crystallise or unmix. VASP then calculated the cells in r²SCAN+rVV10 at one k-point, without spin. A cell counts as relaxed if no force is over 0.15 eV/Å. A learned potential proposes how the ions follow a strain or a field, and directions in which it slides are pinned. That can leave one cell's modulus a fifth too high. The moduli are Voigt's averages, an upper bound. Neighbours are counted within 0.4 Å of the sum of their covalent radii but not across four-membered rings, and their means are over the atoms. The mean bond length averages each kind of bond's median. The formation energy is from the elements' crystals and molecules, whose runs had their own cutoff and k-meshes, with no correction. The electrons' responses are plain r²SCAN's. The spectrum is of independent electrons on a finer mesh, with the empty bands raised by HSE06's shift. Tauc's line is fitted where α is 100,000 to 400,000 per cm. The index is at 1550 nm, from that spectrum alone. The index leaves out the defects' absorption, below the Tauc gap or under 0.25 eV in r²SCAN. A nearly gapless cell's index can be a fifth from the others'.", "check_against_measurements": {"summary": "Against measurements on chalcogenide films and glasses, this method's mean error, and its root-mean-square error in a change, were: density 3% low and 4% (32 cases, and 1 with no value); Young's modulus 14% low and 20% (32 cases); index 7% high and 11% (18 cases); dielectric constant κ 4% high and 24% (8 cases, and 2 with no value); Tauc gap 22% low and 29% (27 cases). Over amorphous materials of all sorts, they were 1% high and 2% for 50 bond lengths, and 1% high and 13% for 53 coordination numbers. Between like materials the Tauc gap did no better than predicting no change. There were too few cases to judge dielectric constant κ. No formation energy or thermal conductivity was compared.", "properties": {"density": {"bar": "met", "least_change_taken_as_resolved": "10%"}, "Young's modulus": {"bar": "missed, with an error in a change of 20%, against a bar of 13% and 44% for predicting no change", "least_change_taken_as_resolved": "22%"}, "refractive index": {"bar": "missed, with an error in a change of 11%, against a bar of 3.5% and 22% for predicting no change", "least_change_taken_as_resolved": "13%"}, "mean bond length": {"bar": "missed, with an error in a change of 2.7% among films, against a bar of 2% and 22% for predicting no change", "least_change_taken_as_resolved": "4%"}, "mean coordination number": {"bar": "missed, with an error in a change of 13% (15% among films), against a bar of 10% and 69% for predicting no change", "least_change_taken_as_resolved": "17%"}}, "failed": {"Tauc gap, between like materials": "an error in a change of 29%, against a bar of 9% and 24% for predicting no change"}}, "atoms_in_the_cell": {"As": 5, "Ge": 15, "Sb": 7, "Se": 73}, "density_g_per_cm3": 4.366, "youngs_modulus_gpa": 14.112, "mean_coordination": 2.42, "mean_bond_length_angstrom": 2.42, "formation_energy_ev_per_atom": -0.111, "bulk_modulus_gpa": 11.128, "shear_modulus_gpa": 5.475, "failures": [], "structure_from_the_learned_potential": {"cubic_cell_side_angstrom": 14.409, "positions_angstrom": {"As": [[1.901, 8.227, 8.663], [11.586, 1.834, 13.317], [4.572, 5.95, 3.248], [4.425, 4.647, 8.731], [0.675, 4.726, 12.797]], "Ge": [[0.412, 3.44, 3.856], [0.711, 11.769, 2.933], [7.571, 9.636, 11.954], [8.349, 0.501, 11.402], [8.908, 6.629, 1.968], [13.047, 11.18, 0.303], [2.034, 5.416, 1.388], [9.596, 3.933, 4.022], [11.343, 4.838, 12.355], [13.555, 6.664, 10.259], [11.57, 1.558, 4.533], [2.068, 10.982, 14.01], [4.018, 9.862, 11.185], [8.291, 6.321, 13.358], [3.778, 11.717, 4.769]], "Sb": [[6.954, 12.792, 4.505], [10.262, 10.621, 7.053], [10.85, 12.338, 3.284], [8.488, 7.515, 9.368], [1.712, 4.605, 6.583], [9.258, 10.755, 0.892], [8.966, 0.703, 7.526]], "Se": [[0.653, 1.536, 13.932], [8.099, 12.88, 8.644], [2.325, 6.852, 3.219], [5.604, 3.961, 10.747], [7.34, 4.128, 4.148], [9.123, 5.093, 11.518], [12.215, 5.391, 8.738], [10.991, 13.813, 5.413], [10.468, 6.707, 7.837], [9.684, 9.246, 10.962], [12.148, 2.94, 11.23], [5.37, 1.459, 13.397], [3.986, 9.672, 13.534], [0.315, 2.787, 7.789], [6.123, 10.54, 10.309], [13.408, 10.369, 3.9], [14.357, 8.858, 9.953], [5.278, 2.931, 7.259], [7.372, 11.266, 13.662], [9.629, 10.417, 4.524], [12.242, 8.978, 7.136], [10.78, 3.242, 6.002], [2.516, 3.182, 12.94], [2.622, 3.137, 4.644], [2.194, 10.291, 1.864], [13.229, 14.252, 8.11], [11.038, 11.752, 13.633], [12.792, 9.348, 1.87], [9.308, 12.858, 10.642], [12.471, 6.921, 12.342], [0.923, 14.226, 12.436], [5.277, 11.577, 2.942], [8.636, 13.147, 2.036], [2.506, 11.461, 10.357], [2.665, 10.484, 8.21], [6.509, 1.784, 2.476], [10.317, 2.089, 2.623], [11.372, 3.924, 0.114], [4.121, 4.342, 1.466], [8.277, 8.972, 7.179], [13.673, 10.866, 6.885], [8.382, 2.127, 9.64], [7.458, 8.192, 3.061], [1.83, 13.093, 4.522], [10.674, 5.972, 3.37], [5.715, 0.706, 4.376], [7.688, 4.966, 0.806], [1.809, 2.017, 9.402], [2.975, 0.28, 8.264], [2.851, 9.538, 5.209], [9.917, 7.699, 0.037], [13.432, 12.053, 8.926], [0.018, 10.423, 12.953], [6.02, 5.971, 7.484], [13.956, 5.138, 5.254], [11.255, 0.86, 8.828], [3.372, 7.673, 10.49], [0.982, 5.175, 10.454], [0.093, 4.055, 1.6], [13.936, 13.103, 1.394], [6.112, 14.2, 11.9], [2.82, 13.116, 13.279], [5.076, 0.392, 1.027], [1.725, 6.658, 13.812], [9.134, 1.469, 13.384], [4.365, 4.95, 12.413], [5.462, 7.801, 1.932], [13.893, 1.288, 4.256], [4.989, 8.096, 7.644], [4.975, 8.567, 5.315], [6.48, 7.58, 12.516], [5.12, 1.079, 8.684], [5.062, 12.541, 6.516]]}}, "structure_relaxed_by_dft": {"cubic_cell_side_angstrom": 14.539, "positions_angstrom": {"As": [[1.969, 8.296, 8.757], [11.619, 1.97, 13.546], [4.638, 5.894, 3.299], [4.415, 4.662, 8.823], [0.627, 4.789, 12.876]], "Ge": [[0.411, 3.295, 3.91], [0.724, 11.886, 2.986], [7.612, 9.689, 12.093], [8.452, 0.574, 11.575], [8.972, 6.722, 1.971], [13.158, 11.36, 0.32], [2.061, 5.337, 1.444], [9.671, 4.018, 4.005], [11.416, 4.956, 12.45], [13.673, 6.752, 10.317], [11.564, 1.577, 4.541], [2.075, 10.982, 14.203], [4.048, 9.912, 11.363], [8.364, 6.366, 13.483], [3.805, 11.794, 4.817]], "Sb": [[7.003, 12.869, 4.524], [10.348, 10.806, 7.02], [10.909, 12.555, 3.277], [8.549, 7.722, 9.394], [1.781, 4.551, 6.583], [9.357, 10.85, 0.884], [8.979, 0.711, 7.719]], "Se": [[1.162, 1.505, 14.066], [8.139, 13.033, 8.869], [2.375, 6.789, 3.263], [5.69, 4.016, 10.817], [7.409, 4.221, 4.114], [9.207, 5.229, 11.583], [12.256, 5.497, 8.843], [10.777, 14.015, 5.389], [10.565, 6.878, 7.918], [9.725, 9.392, 11.064], [12.25, 3.006, 11.424], [5.377, 1.528, 13.504], [3.935, 9.592, 13.716], [0.281, 2.846, 7.828], [6.146, 10.63, 10.485], [13.461, 10.59, 3.94], [14.538, 8.924, 10.017], [5.246, 2.915, 7.35], [7.439, 11.306, 13.805], [9.815, 10.521, 4.466], [12.336, 9.2, 7.332], [10.817, 3.29, 5.998], [2.537, 3.202, 12.77], [2.612, 2.951, 4.704], [2.163, 10.331, 1.943], [13.266, 14.469, 7.898], [11.139, 11.958, 13.796], [12.88, 9.558, 1.892], [9.401, 13.043, 10.843], [12.666, 6.98, 12.446], [1.421, 14.343, 12.543], [5.289, 11.67, 2.975], [8.631, 13.199, 2.017], [2.553, 11.525, 10.501], [2.74, 10.547, 8.348], [6.638, 1.738, 2.459], [10.428, 2.191, 2.578], [11.454, 4.118, 0.113], [4.165, 4.277, 1.513], [8.333, 9.176, 7.224], [13.888, 10.987, 6.953], [8.519, 2.196, 9.81], [7.503, 8.261, 3.086], [1.865, 13.201, 4.577], [10.754, 6.058, 3.372], [5.833, 0.697, 4.378], [7.736, 5.042, 0.831], [1.655, 1.927, 9.486], [2.894, 0.249, 8.354], [2.808, 9.64, 5.254], [9.995, 7.75, 0.016], [13.828, 12.396, 8.842], [0.015, 10.57, 13.103], [5.993, 5.997, 7.555], [14.131, 5.06, 5.258], [11.349, 0.866, 8.862], [3.445, 7.739, 10.589], [0.949, 5.218, 10.538], [0.155, 3.905, 1.63], [14.163, 13.248, 1.379], [6.218, 14.392, 12.066], [3.113, 13.005, 13.472], [5.102, 0.47, 1.02], [1.74, 6.618, 13.999], [9.19, 1.577, 13.575], [4.457, 4.924, 12.525], [5.489, 7.795, 2.01], [13.889, 1.195, 4.335], [5.071, 8.162, 7.66], [4.868, 8.512, 5.299], [6.534, 7.608, 12.625], [5.043, 1.067, 8.781], [5.11, 12.633, 6.545]]}}, "run_times": ["melt and quench on a learned NEP in LAMMPS, and an anneal on PET-MAD-S 1.6, 6 runs (100 atoms): 949 to 1,530 s each on 4 vCPUs (AMD EPYC).", "r²SCAN+rVV10 relaxation in VASP, 6 runs (100 atoms): 436 to 1,807 s each on 16 vCPUs (AMD EPYC, Intel Xeon).", "r²SCAN response to a field in VASP, 3 runs (100 atoms): 1,110 to 2,583 s each on 16 vCPUs (AMD EPYC, Intel Xeon).", "r²SCAN+rVV10 force constants in VASP, 3 runs (100 atoms): 479 to 1,037 s each on 16 vCPUs (AMD EPYC, Intel Xeon).", "r²SCAN+rVV10 elastic constants in VASP, 6 runs (100 atoms): 756 to 3,203 s each on 16 vCPUs (AMD EPYC, Intel Xeon).", "HSE06 levels in VASP, 4 runs (100 atoms): 178 to 248 s each on 16 vCPUs (AMD EPYC).", "r²SCAN optical spectrum in VASP, 4 runs (100 atoms): 403 to 704 s each on 16 vCPUs (AMD EPYC, Intel Xeon).", "r²SCAN response to a field in VASP, with no result: 145 s on 16 vCPUs (AMD EPYC)."]}